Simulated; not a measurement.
{"formula": "SrNi4O8", "space_group": "R-3m", "property": "magnetic ground state among collinear orders", "method": {"name": "r²SCAN+U (U = 2.4 eV on Ni)", "program": "dft", "known_error": "On oxides and halides with a U in our tests, it told rightly whether a magnet has a net moment or is an antiferromagnet in 158 of 184, missed measured ordered moments by 0.3 μB on average, and gave an order to 10 of 11 that really have none."}, "notes": ["The moments are spins alone, and a site's is that within a sphere whose radius is about 0.4 of its atom's shortest bond.", "A label such as Ni1 counts that element's sites, in the structure's order.", "In our tests on oxides of divalent Mn or Ni, the gap in r²SCAN with a U was mostly too narrow, by up to 1.8 eV.", "The nearest spins form triangles, whose three spins can't all be opposed. So a non-collinear order, which this search leaves out, may be lower."], "caution": "Some of these results are doubtful; see the notes after them.", "values": {"magnetic_order": "antiferromagnetic", "kind_of_order_is_decided_in_this_method": true, "net_moment_μB_per_formula_unit": 0.0, "site_moments_μB": {"Ni1": [1.68, -1.68], "Ni2": [0.04, -0.04, 0.0], "O2": [0.06, -0.06]}, "list_of_orders": [{"order": "the ground state's order (spins opposed in 2/3 of the Ni1–Ni1 pairs at 5.67 Å and 1/3 at 6.81 Å)", "energy_meV_per_magnetic_atom": -2.5}, {"order": "spins opposed in 2/3 of the Ni1–Ni1 pairs at 5.67 Å and 2/3 at 6.81 Å", "energy_meV_per_magnetic_atom": -1.7}, {"order": "spins opposed in none of the Ni1–Ni1 pairs at 5.67 Å and all at 6.81 Å", "energy_meV_per_magnetic_atom": -0.9}, {"order": "parallel spins", "energy_meV_per_magnetic_atom": 0}]}, "structure": {"cell": {"a": 5.667, "c": 17.921}, "sites": [["Sr", "3a", 0, 0, 0], ["Ni", "3b", 0, 0, 0.5], ["Ni", "9d", 0.5, 0, 0.5], ["O", "6c", 0, 0, 0.2199], ["O", "18h", 0.1562, 0.8438, 0.1114]], "relaxed_in": "r²SCAN+U (U = 2.4 eV on Ni)", "starting_structure": "a calculated one from the Materials Project"}, "ground_state": {"method": "r²SCAN+U", "program": "dft", "energy_above_hull_meV_per_atom": 37}, "notes_on_the_results": {"notes": ["By their coarse meshes of k-points, the list's energies can be several meV off.", "Learned potentials relaxed some other structures of this formula and put them higher, and DFT didn't calculate them, so one may still be lower.", "Spins are opposed in 2/3 of the Ni1–Ni1 pairs at 5.67 Å and in 1/3 at 6.81 Å. The spins form alternating (101) layers, 4.7 Å apart.", "This is the lowest state found from five collinear starts. The list's distances and energies, per magnetic atom, are from rougher runs with fewer k-points, on the structure relaxed from parallel spins. With the full k-points, and relaxed only where that promised a gain, this state lies 2.5 meV per magnetic atom below parallel spins. Relaxing this order promised next to no gain, so its structure is the one to which the parallel start relaxed. The list leaves out the state without moments, which lies at +1725. The atoms that count as magnetic here are 1/4 of the Ni."]}}